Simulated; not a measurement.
{"reaction": "Cu(nacnac) → Cu + nacnac", "what": "Loss of nacnac from (N,N'-dimethyl-2,4-pentanediiminato)copper as a radical, in the gas", "ligands": {"nacnac": "N,N'-dimethyl-2,4-pentanediiminato"}, "about": "Each species is calculated as one uncharged molecule in vacuum, in its lowest form found, whatever its form in a real solid, liquid or vapour. Molecules are chosen to fill series, and some have never been made.", "series": ["Loss of nacnac from M(nacnac) as a radical, in the gas", "Loss of X from CuX as a radical, in the gas"], "method": {"program": "The DFT code, in Gaussian basis sets, with all electrons and scalar relativity (X2C).", "structures": "Shapes, conformers and spins were searched with the learned potential OrbMol-v2. The lowest few of each spin were then relaxed in PBE0-D3(BJ), which also gave the harmonic vibrations. That used x2c-TZVPPall on C and H, and the energies' basis on other atoms.", "energies": "Single points on those structures, each with a search for lower electronic states, in x2c-TZVPPall (quadruple zeta from K on) with added diffuse functions, and with no counterpoise correction. Open shells are unrestricted, and so is a singlet where that lowers it. Each species has the spin that is lowest in ωB97M-V, which is the main method. ωB97M(2) is a double hybrid. Its second-order term can fail badly for a partly filled d shell, above all in the first row.", "CCSD(T)": "On restricted Hartree–Fock orbitals, in x2c-TZVPPall, plus MP2's change on going to x2c-QZVPPall with added diffuse functions. Hf to Hg instead have cc-pwCVTZ-PP and cc-pwCVQZ-PP, with core potentials. The valence is correlated, with any shells just under it, and the rest is frozen. It isn't extrapolated to a complete basis. Where CCSD(T)'s reference wasn't Hartree–Fock's lowest determinant, both runs of MP2 kept that reference, by maximum overlap. ", "thermal_terms": "An ideal gas at 1 bar, of rigid rotors with PBE0-D3(BJ)'s unscaled harmonic vibrations. The entropy of modes under about 100 cm⁻¹ is damped by Grimme's formula. Only one conformer counts, so entropies and free energies of floppy molecules are rough. All the methods share these terms, and the spin–orbit shift.", "charges_and_bond_orders": "Intrinsic charges and spin populations come from the DFT code's own form of intrinsic atomic orbitals, and bond orders are Wiberg–Mayer indices in similar orbitals.", "spin_orbit_coupling": "Only degenerate radicals' first-order lowering is counted, from their PBE0 orbitals, or for a free atom from the DFT code's built-in PBE atom."}, "check_against_measurements": "This reaction counts as unchecked, as the check had too few cases like it. On 30 measured transition metals' bond enthalpies (nearly all to F, Cl or methyl, and none of them to Zr or Hf), ωB97M-V is off by a mean of 18 kJ/mol (4.8%), and passes the marks that were set beforehand.", "check_of_the_search": "Of 139 random reactions that were searched again, with 2.5 times the effort and other random starts, 0 of 263 species and 2 of 32 saddles came out over 4 kJ/mol lower. The largest fall in a barrier was 41 kJ/mol (13%). The reaction enthalpies moved by a mean of 0.1 kJ/mol (0.04%). That leaves out 1 whose repeat hadn't ended.", "doubts": ["Some of these results are doubtful; see the notes after them."], "products_less_reactants": {"enthalpy_at_298_K_kJ_per_mol": {"ωB97M-V": 343.1, "PBE0-D3(BJ)": 332.4, "r²SCAN-D4": 364.0, "ωB97M(2)": 381.3, "CCSD(T)": 380.8}, "agreement": "The 5 values agree on its sign. They span 49 kJ/mol, or 14% of ωB97M-V's.", "its_parts_kJ_per_mol": {"ωB97M-V electronic energy": 350.9, "spin–orbit shift": 0.0, "PBE0-D3(BJ) zero-point energy": -12.2, "heating to 298 K": 4.5}, "PBE0-D3(BJ)_entropy_at_298_K_J_per_mol_K": 163, "ωB97M-V_Gibbs_energy_at_1_bar_kJ_per_mol": {"298 K": 294, "500 K": 262, "700 K": 230}, "D3(BJ)_dispersion's_part_of_PBE0's_value_kJ_per_mol": 11.4}, "the_broken_bond_in_PBE0-D3(BJ)": {"ligand": "nacnac", "binds": "by 2 of its 2 possible donor atoms", "distances_Å": {"Cu–N": [1.844, 1.844]}, "sum_of_those_bonds'_orders": 0.78, "ligand's_intrinsic_charge_e": -0.63, "ligand's_Bader_charge_e": -0.56, "electronic_energy_to_part_the_unrelaxed_fragments_kJ_per_mol": 388, "their_relaxation_afterwards_kJ_per_mol": {"the rest": 0, "the ligand": -48}}, "ceilings_on_the_rate": {"method": "A rough ceiling, as no path was searched: the equilibrium constant, times the rate at which the two products would rejoin if every collision of hard spheres 5 Å across did so, and at most kT/h. A barrier to rejoining, a change of spin or the need to line up makes the real rate lower, perhaps by powers of ten. It's the forward rate alone, in the high-pressure limit, so a small molecule at a reactor's pressure can be far slower, and a surface far faster. The rates aren't checked against measurements, and an error of 10 kJ/mol changes one 8-fold at 300 °C. The methods share their entropies, whose error can be tenfold too, and isn't in the spread.", "200 °C": {"log10_of_the_rate_per_s": {"ωB97M-V": -19.6, "PBE0-D3(BJ)": -18.4, "r²SCAN-D4": -21.9, "ωB97M(2)": -23.8, "CCSD(T)": -23.8}, "spread_across_methods_in_powers_of_ten": 5.4, "in_ωB97M-V": {"set_by": "the products' parting", "ΔH_kJ_per_mol": 344, "log10_of_the_prefactor_of_exp(−ΔH/RT)_per_s": 18.3}}, "300 °C": {"log10_of_the_rate_per_s": {"ωB97M-V": -13.1, "PBE0-D3(BJ)": -12.1, "r²SCAN-D4": -15.0, "ωB97M(2)": -16.5, "CCSD(T)": -16.5}, "spread_across_methods_in_powers_of_ten": 4.5, "in_ωB97M-V": {"set_by": "the products' parting", "ΔH_kJ_per_mol": 344, "log10_of_the_prefactor_of_exp(−ΔH/RT)_per_s": 18.3}}, "400 °C": {"log10_of_the_rate_per_s": {"ωB97M-V": -8.5, "PBE0-D3(BJ)": -7.6, "r²SCAN-D4": -10.1, "ωB97M(2)": -11.4, "CCSD(T)": -11.4}, "spread_across_methods_in_powers_of_ten": 3.8, "in_ωB97M-V": {"set_by": "the products' parting", "ΔH_kJ_per_mol": 344, "log10_of_the_prefactor_of_exp(−ΔH/RT)_per_s": 18.2}}}, "species": [{"species": "Cu(nacnac)", "name": "(N,N'-dimethyl-2,4-pentanediiminato)copper", "formula": "C7H13CuN2", "spin": "singlet", "spins_tried": ["singlet", "triplet"], "starts_relaxed": {"by the learned potential": 30, "by DFT, until clearly higher": 2}, "in_PBE0-D3(BJ)": {"bonds_to_the_centre": [{"ligand": "nacnac", "count": 1, "binds": "by 2 of its 2 possible donor atoms", "distances_Å": {"Cu–N": [1.844, 1.844]}, "sum_of_those_bonds'_orders": 0.78, "ligand's_intrinsic_charge_e": -0.63}], "angles_degrees": {"N–Cu–N": [121]}, "centre's_charge_e": {"intrinsic": 0.63, "Bader": 0.57}, "dipole_moment_D": 0.06, "highest_filled_level_eV": -5.25, "orbital_gap_eV": 4.65, "zero_point_energy_kJ_per_mol": 508.7, "entropy_at_298_K_J_per_mol_K": 439, "strongest_harmonic_infrared_bands_[cm⁻¹,km/mol]": [[1423, 343], [1466, 114], [1525, 462], [1578, 174], [3004, 186]], "atoms_Å": "Cu 0.000 0.000 0.000; C 2.322 -3.266 -0.296; C 1.649 -1.921 -0.370; N 0.532 -1.735 0.327; C 0.001 -2.812 1.128; C 2.284 -0.961 -1.193; C 2.008 0.382 -1.539; C 2.992 1.030 -2.477; N 0.975 1.101 -1.113; C 0.823 2.468 -1.553; H 3.222 -3.290 -0.906; H 2.598 -3.509 0.734; H 1.652 -4.058 -0.639; H -0.253 -3.693 0.528; H -0.909 -2.476 1.620; H 0.700 -3.136 1.908; H 3.182 -1.339 -1.662; H 3.786 0.341 -2.751; H 2.496 1.366 -3.391; H 3.444 1.914 -2.019; H 0.716 2.547 -2.641; H -0.072 2.892 -1.103; H 1.672 3.097 -1.261"}}, {"species": "Cu", "name": "copper atom", "formula": "Cu", "spin": "doublet", "⟨S²⟩_in_ωB97M-V": 0.75, "in_PBE0-D3(BJ)": {"centre's_intrinsic_spin_population": 1.0, "dipole_moment_D": 0.0, "highest_filled_level_eV": -5.53, "orbital_gap_eV": 2.73, "zero_point_energy_kJ_per_mol": 0.0, "entropy_at_298_K_J_per_mol_K": 166, "atoms_Å": "Cu 0.000 0.000 0.000"}}, {"species": "nacnac", "name": "the neutral radical of the N,N'-dimethyl-2,4-pentanediiminato ligand", "formula": "C7H13N2", "smiles": "C[N]C(C)=CC(C)=NC", "spin": "doublet", "⟨S²⟩_in_ωB97M-V": 0.799}], "notes_on_the_results": {"doubts": ["ωB97M-V's reaction energy is 38 kJ/mol below CCSD(T)'s 389 (both electronic), so the main value is unsure.", "The DFT code warned of Cu in CCSD(T) (reference not lowest), so that method's value is less sure."]}, "run_times": ["search over shapes, conformers and spins, with the learned potential OrbMol-v2, 2 runs (22 to 23 atoms): 69 to 84 s each on 4 vCPUs (AMD EPYC, Intel Xeon).", "PBE0-D3(BJ) relaxations and vibrations, in the DFT code, 2 runs (22 to 23 atoms): 94 to 264 s each on 8 vCPUs (AMD EPYC).", "single points in four functionals, with PBE0's charges and bond orders, in the DFT code, 2 runs (22 to 23 atoms): 58 to 168 s each on 8 vCPUs (AMD EPYC).", "PBE0-D3(BJ) relaxations and vibrations, in the DFT code (1 atoms): 16 s on 4 vCPUs (AMD EPYC).", "single points in four functionals, with PBE0's charges and bond orders, in the DFT code (1 atoms): 23 s on 4 vCPUs (AMD EPYC).", "CCSD(T) in a triple-zeta basis, and MP2 in a quadruple-zeta one, in the DFT code (23 atoms): 33 s on one H200.", "CCSD(T) in a triple-zeta basis, and MP2 in a quadruple-zeta one, in the DFT code, 2 runs (1 atoms): 8 to 10 s each on 4 vCPUs (AMD EPYC).", "CCSD(T) in a triple-zeta basis, and MP2 in a quadruple-zeta one, in the DFT code (22 atoms): 49 s on one H100.", "PBE0-D3(BJ) single points of the two unrelaxed fragments, in the DFT code (1 atoms): 10 s on 8 vCPUs (AMD EPYC)."]}